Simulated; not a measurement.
{"property": "core-level binding energies and their shifts (XPS)", "surface": "α-cristobalite SiO₂(101) with 4.9 single silanols per nm²", "species": "What this step leaves on the surface.", "step": "Co-reactant's ligand exchange, on α-cristobalite SiO₂(101) with 4.9 single silanols per nm²: first FeCp₂ binds at O–H and loses Cp as CpH; and in this step HCOOH replaces the grafted group's Cp with O₂CH, releasing CpH", "equation": "O–Fe(C₅H₅)* + HCOOH → O–Fe(O₂CH)* + CpH", "notation": "A star marks what is bound to the surface. The atoms before a grafted atom count the surface's hydrogens that its ligands have taken, and it may be bonded to more. Cp is cyclopentadienyl.", "molecules": ["FeCp₂, bis(cyclopentadienyl)iron", "HCOOH, formic acid", "CpH, cyclopentadiene"], "structure_from": "r²SCAN+rVV10 in our DFT code relaxed it, after a search with a learned potential. In that functional the step's energy is -0.18 eV, where a negative one is downhill. That doesn't show that the step occurs, and the product may have lower forms.", "series": ["Core levels after a step on α-cristobalite SiO₂(101) with 4.9 single silanols per nm²: first M(C₅H₅)₂ binds at O–H and loses Cp as CpH; and in this step HCOOH replaces the grafted group's Cp with O₂CH, releasing CpH, changing the central atom M", "Core levels after a step on α-cristobalite SiO₂(101) with 4.9 single silanols per nm²: first FeL₂ binds at O–H and loses L as HL; and in this step HCOOH replaces the grafted group's L with O₂CH, releasing HL, changing the ligand L", "Core levels after a step on α-cristobalite SiO₂(101) with 4.9 single silanols per nm²: first FeCp₂ binds at O–H and loses Cp as CpH; and in this step HY replaces the grafted group's Cp with Y, releasing CpH, changing the molecule HY"], "slab": "The slab was cut from the bulk crystal, with two sheets of tetrahedra. Its lowest layers are held at the bulk's places, and their cut bonds are capped with H. Its top was annealed with the learned potential PET-MAD-S 1.6, and r²SCAN+rVV10 then chose among several forms. Here its cell has 66 O, 32 Si, 16 H, Fe and C in all, on 1.63 nm², which makes 0.61 of the added species per nm².", "definition": "A binding energy is the energy that takes one electron out of that atom's core shell, with the other electrons relaxed and the nuclei held, as in the main line of an X-ray photoelectron spectrum (XPS). It counts from the clean face's vacuum level, with the substrate's own lines held where they are on the clean face, as spectra are aligned in practice. A measured spectrum counts from the sample's Fermi level, and so lies several eV lower, so it's the distances between the lines here, the substrate's included, that compare with one. A shift is this line less the other, so that a positive one is a higher binding energy. Its initial-state part is the change in the depth of the shell's Kohn–Sham level without a hole, and its final-state part is the rest, which is negative where the hole is better screened. Satellites, multiplets and vibrations are left out.", "method": "Plane-wave PAW DFT in VASP 6.6.1, in r²SCAN, HSE06 and PBEsol, all on that one structure, with a cutoff of 450 eV, real-space projectors, Gaussian smearing of 0.05 eV, the Γ point, and the Coulomb kernel cut off across the vacuum. The PAW files are O, Si_GW, H, Fe_sv_GW and C. Each energy is the difference of two self-consistent total energies, with and without the hole (ΔSCF). The hole is spherical and has no spin, and the rest of the core is frozen. The runs are spin-polarised, with the total moment held at 4 μB. The electron leaves the slab. Our own classical correction turns the thin slab, with a hole in every cell, into a thick solid with one hole. It treats the hole as a charge in a layered dielectric (after Komsa and Pasquarello, Phys. Rev. Lett. 110, 095505, 2013), whose permittivity is the slab's own answer to a field in r²SCAN. With a hole the bands' fillings are held, with few or no empty bands, so VASP's warnings of too few bands and of their order are expected. The energy is minimised until a step gains under 3 meV, or for at most 21 steps (twice, if those still gain over 30), in PBEsol from the ground state's orbitals, and then in each other functional from the last one's. That aims at the state which grows out of the ground state, though where the hole pulls an empty level down, electrons can drift into it. Charges are Bader's, from critic2, and count the hole's own. They're only a rough guide to a shift, since a hole makes its atom's basin swell, and the border between two atoms of one element moves easily. So a species' gain of Bader electrons overstates what the hole draws from the slab, most of all where its atom is bonded to the surface. A bond here is a distance within about 0.4 Å of the sum of two covalent radii.", "scale": "The calculation gives only differences, so each functional is made to match one measured line of each element, which no shift depends on: Fe 2p3/2 at 706.8 eV from the Fermi level in LaFePO (as given by Kamihara et al., 2008), with HSE06 made to match r²SCAN on Fe(CO)5 gas instead; O 1s at 539.9 eV in H2O gas (as given by Ozaki et al., 2016); C 1s at 290.84 eV in CH4 gas (as given by Wang and Chong, 2025); Si 2p3/2 at 107.1 eV in SiH4 gas (our estimate from the 107.3 eV that Ozaki et al., 2016 give for Si 2p, which we take for the doublet's centre). ", "known_errors": "Our lab check was on OH, water and small molecules on oxides, half of them on TiO₂. r²SCAN missed 14 measured shifts between two lines of one element in one sample by 0.30 eV on average, or 11% of their mean size (HSE06 by 0.31 eV and PBEsol by 0.29 eV), and by 1.1 at most, and had the right sign in 14 of the 14 of 0.2 eV or more. It missed 4 distances between lines of unlike elements by 0.34 eV on average, or 0.16% (HSE06 by 0.26 eV and PBEsol by 0.53 eV), and by 0.5 at most. That met our own marks. It had no case like this one, with such a species on this sort of substrate, so these values' errors may be larger. A transition metal's own line in a compound is less sure: r²SCAN missed 6 measured shifts of Ti, Cr, Fe and Co between gases by 0.45 eV on average, or 18% (HSE06 by 0.30 eV). The scale of Fe is set in a metallic crystal, and carries over to other materials less well. On such scales r²SCAN's binding energies of gases were off from measurements by -0.1 to +0.1 eV for Sn, -1.2 to -0.3 eV for Ti, -1.1 to -0.3 eV for Cr, +0.3 to +0.4 eV for Fe and +0.2 to +0.9 eV for Co (at most 0.3%), and no other element was tested. A distance between such a line and another element's has that error too, and shifts between like compounds should be surer. On the molecules by which we chose the PAW files, r²SCAN's shifts differed on average from those of all-electron PySCF, whose whole core relaxes, by 0.02 eV for Fe (1%; 2 molecules; 0.02 eV in the final-state part alone), 0.03 eV for O (2%; 8 molecules; 0.05 eV in the final-state part alone), 0.05 eV for C (1%; 10 molecules; 0.03 eV in the final-state part alone) and 0.18 eV for Si (7%; 6 molecules; 0.11 eV in the final-state part alone). In tests on a few insulators and semiconductors, a line moved by 0.03 eV on average and 0.16 at most with the holes twice as far apart, at the same coverage (21 holes, in PBEsol); by 0.03 eV on average and 0.10 at most with a thicker slab (9 holes, in PBEsol); by 0.01 eV on average and 0.08 at most with a finer k-mesh (15 holes, in PBEsol); by 0.03 eV on average and 0.13 at most with a cutoff of 600 eV and exact projectors (9 holes, in r²SCAN). Between our thin slabs of one compound, the distance of the substrate's own lines from each other varies by up to about 0.4 eV (0.7 in SrTiO₃). No shift of a surface species from a free molecule was checked against measurements, and such a one also has the error of the face's vacuum level. The lines are for this coverage, and include the field of the species in the other cells. In three PBEsol tests outside metals, a quarter of the coverage moved a line by 0.14 to 0.37 eV, or 14 to 27% of the species' change to the vacuum level. A line also depends on its structure: bonds 0.02 Å shorter moved one molecule's Hf 4f by 0.22 eV.", "substrate": {"about": "Its own lines are of a hole on one atom near the clean slab's middle, which is only 4 Å under its outermost atoms, moved by their initial-state shifts to the mean of that element's atoms there.", "binding_energy_eV": {"Si 2p3/2": {"r²SCAN": 108.64, "HSE06": 108.69, "PBEsol": 108.4}, "O 1s": {"r²SCAN": 537.97, "HSE06": 537.95, "PBEsol": 537.94}}, "electronic_permittivity_in_the_slab's_middle_in_r²SCAN": 2.2, "change_of_the_vacuum_level_from_the_clean_face's_in_r²SCAN_eV": -0.17}, "lines": [{"line": "Fe 2p3/2", "atom": "Fe1", "which_is": "Fe in CHFeO2, bonded to 2 O, and to 2 O of the surface", "atoms_like_it_with_itself": 1, "bond_lengths_ang": {"O": [2.02, 2.19], "surface O": [1.82, 2.13]}, "height_over_the_clean_face's_outermost_heavy_atom_ang": 0.8, "rerun": "One of its first runs failed, stalled or didn't settle. So r²SCAN and HSE06 were run again from r²SCAN's own ground state, and those are the values here. PBEsol's correction for the images takes the new dipole too. At first r²SCAN gave 715.93 eV.", "doubt": "Its energy was slow to settle, probably as electrons drifted into a level that the hole pulls down. So every functional's value may include some or all of that transfer, and a measured line may be split, or lie higher. The atom has a moment, so its measured line is split by the hole's spin, and this is only about the mean of those parts. The functionals differ by over 1 eV, which is far more than usual.", "binding_energy_eV": {"r²SCAN": 715.91, "HSE06": 716.91, "PBEsol": 715.35}, "shifts": [{"from": "free FeCp2's Fe bonded to 10 C", "eV": {"r²SCAN": 2.6, "HSE06": 3.26, "PBEsol": 2.09}, "initial-state_part_in_r²SCAN_eV": 1.49, "final-state_part_in_r²SCAN_eV": 1.11}], "in_r²SCAN": {"bader_charge_without_and_with_the_hole_e": [1.4, 1.57], "species'_gain_of_bader_electrons_with_the_hole": 0.53, "moment_without_and_with_the_hole_muB": [3.5, 2.87], "correction_for_the_hole's_images_already_included_eV": 2.1}}, {"line": "O 1s", "atom": "O2", "which_is": "O in CHFeO2, bonded to C and Fe", "atoms_like_it_with_itself": 2, "bond_lengths_ang": {"C": [1.26], "Fe": [2.19]}, "hydrogen_bonds": ["accepted from O, 1.76 Å from the H"], "height_over_the_clean_face's_outermost_heavy_atom_ang": 1.5, "doubt": "Its energy was slow to settle, probably as electrons drifted into a level that the hole pulls down. So every functional's value may include some or all of that transfer, and a measured line may be split, or lie higher. ", "binding_energy_eV": {"r²SCAN": 538.02, "HSE06": 538.02, "PBEsol": 538.11}, "shifts": [{"from": "the substrate's own line", "eV": {"r²SCAN": 0.05, "HSE06": 0.06, "PBEsol": 0.16}, "initial-state_part_in_r²SCAN_eV": 0.08, "final-state_part_in_r²SCAN_eV": -0.03}, {"from": "free HCOOH's O bonded to C", "eV": {"r²SCAN": -0.86, "HSE06": -0.86, "PBEsol": -0.86}, "initial-state_part_in_r²SCAN_eV": 0.56, "final-state_part_in_r²SCAN_eV": -1.42}], "in_r²SCAN": {"bader_charge_without_and_with_the_hole_e": [-1.25, -0.72], "species'_gain_of_bader_electrons_with_the_hole": 0.17, "range_of_the_like_atoms'_initial-state_shifts_from_this_one_eV": [0.0, 0.06], "correction_for_the_hole's_images_already_included_eV": 2.25}}, {"line": "C 1s", "atom": "C3", "which_is": "C in CHFeO2, bonded to H and 2 O", "atoms_like_it_with_itself": 1, "bond_lengths_ang": {"H": [1.1], "O": [1.26, 1.26]}, "height_over_the_clean_face's_outermost_heavy_atom_ang": 2.6, "rerun": "One of its first runs failed, stalled or didn't settle. So r²SCAN and HSE06 were run again from r²SCAN's own ground state, and those are the values here. PBEsol's correction for the images takes the new dipole too. At first r²SCAN gave 294.15 eV.", "doubt": "Its energy was slow to settle, probably as electrons drifted into a level that the hole pulls down. So every functional's value may include some or all of that transfer, and a measured line may be split, or lie higher. ", "binding_energy_eV": {"r²SCAN": 294.18, "HSE06": 294.73, "PBEsol": 293.87}, "shifts": [{"from": "free HCOOH's C bonded to H and 2 O", "eV": {"r²SCAN": -1.54, "HSE06": -1.19, "PBEsol": -1.72}, "initial-state_part_in_r²SCAN_eV": 0.27, "final-state_part_in_r²SCAN_eV": -1.81}], "in_r²SCAN": {"bader_charge_without_and_with_the_hole_e": [1.67, 0.45], "species'_gain_of_bader_electrons_with_the_hole": 0.25, "moment_without_and_with_the_hole_muB": [0.01, -0.17], "correction_for_the_hole's_images_already_included_eV": 2.24}}, {"line": "O 1s", "atom": "O4", "which_is": "surface O bonded to H and Si, and to Fe of the species", "atoms_like_it_with_itself": 1, "bond_lengths_ang": {"H": [0.97], "Si": [1.67], "species Fe": [2.13]}, "height_over_the_clean_face's_outermost_heavy_atom_ang": 0.0, "doubt": "Its energy was slow to settle, probably as electrons drifted into a level that the hole pulls down. So every functional's value may include some or all of that transfer, and a measured line may be split, or lie higher. ", "binding_energy_eV": {"r²SCAN": 539.52, "HSE06": 539.57, "PBEsol": 539.41}, "shifts": [{"from": "the substrate's own line", "eV": {"r²SCAN": 1.55, "HSE06": 1.62, "PBEsol": 1.47}, "initial-state_part_in_r²SCAN_eV": 1.31, "final-state_part_in_r²SCAN_eV": 0.24}], "in_r²SCAN": {"bader_charge_without_and_with_the_hole_e": [-1.46, -0.89], "correction_for_the_hole's_images_already_included_eV": 2.05}}, {"line": "O 1s", "atom": "O5", "which_is": "surface O bonded to Si, and to Fe of the species", "atoms_like_it_with_itself": 1, "bond_lengths_ang": {"Si": [1.59], "species Fe": [1.82]}, "height_over_the_clean_face's_outermost_heavy_atom_ang": -0.3, "doubt": "Its energy was slow to settle, probably as electrons drifted into a level that the hole pulls down. So every functional's value may include some or all of that transfer, and a measured line may be split, or lie higher. ", "binding_energy_eV": {"r²SCAN": 536.47, "HSE06": 536.4, "PBEsol": 536.58}, "shifts": [{"from": "the substrate's own line", "eV": {"r²SCAN": -1.51, "HSE06": -1.55, "PBEsol": -1.37}, "initial-state_part_in_r²SCAN_eV": -1.03, "final-state_part_in_r²SCAN_eV": -0.48}], "in_r²SCAN": {"bader_charge_without_and_with_the_hole_e": [-1.47, -0.84], "correction_for_the_hole's_images_already_included_eV": 2.05}}], "agreement_of_the_functionals": {"shifts_whose_sign_they_agree_on": 5, "shifts_whose_sign_they_disagree_on": 0, "other_shifts_within_0.1_eV_of_zero_in_one_or_more": 1, "their_mean_span": "0.36 eV, or 27% of the shifts' mean size"}, "clean_face's_top_atoms'_binding_energies_in_r²SCAN_eV": ["O bonded to H and Si, 0.3 Å deep: 538.52", "O bonded to 2 Si, 1.3 Å deep: 538.13", "O bonded to 2 Si, 1.9 Å deep: 538.04", "O bonded to 2 Si, 2.9 Å deep: 537.98"], "structure": {"about": "In Å, with z along the outward normal. The atoms with lines are numbered, and the rest of the species and the slab's nearest atoms follow.", "cell_ang": [[12.857, 0.0, 0.0], [-2.052, 12.692, 0.0], [0.0, 0.0, 22.0]], "atoms": ["Fe1 0.00 0.00 0.00", "O2 0.15 2.09 0.61", "C3 0.51 1.62 1.72", "O4 1.93 -0.14 -0.90", "O5 -1.39 -0.40 -1.11", "O 0.57 0.37 1.90", "H 0.78 2.29 2.55", "H 2.30 -1.04 -0.86", "Si -1.62 -0.97 -2.58", "Si 2.23 0.68 -2.32", "H -1.15 2.94 -0.20", "O 0.89 1.51 -2.60", "O 2.45 -0.44 -3.45", "O -0.76 -2.33 -2.80", "O -1.12 0.13 -3.69", "O -3.15 -1.39 -2.90", "O 3.49 1.66 -2.17", "O -1.87 3.30 -0.76", "O 2.37 -3.35 -1.20", "Si -0.31 1.52 -3.71", "O 4.59 -1.65 -2.61", "H 3.27 -3.46 -0.84", "Si 3.46 -1.67 -3.76"]}, "run_times": ["the ground state of a slab in VASP, in PBEsol and then r²SCAN and then HSE06, with its answer to a field (116 atoms): 4,434 s on 16 vCPUs (Intel Xeon).", "a core hole of a slab in VASP, in PBEsol and then r²SCAN and then HSE06, 5 runs (116 atoms): 1,942 to 2,773 s each on 16 vCPUs (AMD EPYC, Intel Xeon).", "a core hole of a slab in VASP, in r²SCAN and then HSE06, 2 runs (116 atoms): 3,019 to 3,082 s each on 16 vCPUs (AMD EPYC, Intel Xeon)."]}